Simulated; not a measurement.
{"material": "amorphous As₄₁Te₅₉", "family": "selector and phase-change alloys", "design": {"base": "Te", "second": "As", "second_percent": 41, "third": null, "third_percent": 0, "fourth": null, "fourth_percent": 0}, "nominal_atomic_percent": {"As": 41.0, "Te": 59.0}, "method": "One cell of this glass, which learned potentials quenched from the melt and DFT then relaxed. One cell's values scatter about the glass's. The melts were cooled under a load, which was chosen to bring six trial glasses near their measured densities. So fast a quench leaves more disorder than a real glass has, and the composition may really crystallise or unmix. VASP then calculated the cells in r²SCAN+rVV10 at one k-point, without spin. A cell counts as relaxed if no force is over 0.15 eV/Å. A learned potential proposes how the ions follow a strain or a field, and directions in which it slides are pinned. That can leave one cell's modulus a fifth too high. The moduli are Voigt's averages, an upper bound. Neighbours are counted within 0.4 Å of the sum of their covalent radii but not across four-membered rings, and their means are over the atoms. The mean bond length averages each kind of bond's median. The formation energy is from the elements' crystals and molecules, whose runs had their own cutoff and k-meshes, with no correction. The electrons' responses are plain r²SCAN's. The spectrum is of independent electrons on a finer mesh, with the empty bands raised by HSE06's shift. Tauc's line is fitted where α is 100,000 to 400,000 per cm. The index is at 1550 nm, from that spectrum alone. The index leaves out the defects' absorption, below the Tauc gap or under 0.25 eV in r²SCAN. A nearly gapless cell's index can be a fifth from the others'.", "check_against_measurements": {"summary": "Against measurements on chalcogenide films and glasses, this method's mean error, and its root-mean-square error in a change, were: density 3% low and 4% (32 cases, and 1 with no value); Young's modulus 14% low and 20% (32 cases); index 7% high and 11% (18 cases); dielectric constant κ 4% high and 24% (8 cases, and 2 with no value); Tauc gap 22% low and 29% (27 cases). Over amorphous materials of all sorts, they were 1% high and 2% for 50 bond lengths, and 1% high and 13% for 53 coordination numbers. Between like materials the Tauc gap did no better than predicting no change. There were too few cases to judge dielectric constant κ. No formation energy or thermal conductivity was compared.", "properties": {"density": {"bar": "met", "least_change_taken_as_resolved": "10%"}, "Young's modulus": {"bar": "missed, with an error in a change of 20%, against a bar of 13% and 44% for predicting no change", "least_change_taken_as_resolved": "22%"}, "refractive index": {"bar": "missed, with an error in a change of 11%, against a bar of 3.5% and 22% for predicting no change", "least_change_taken_as_resolved": "13%"}, "mean bond length": {"bar": "missed, with an error in a change of 2.7% among films, against a bar of 2% and 22% for predicting no change", "least_change_taken_as_resolved": "4%"}, "mean coordination number": {"bar": "missed, with an error in a change of 13% (15% among films), against a bar of 10% and 69% for predicting no change", "least_change_taken_as_resolved": "17%"}}, "failed": {"Tauc gap, between like materials": "an error in a change of 29%, against a bar of 9% and 24% for predicting no change"}}, "atoms_in_the_cell": {"As": 40, "Te": 58}, "density_g_per_cm3": 5.349, "youngs_modulus_gpa": 18.117, "mean_coordination": 2.469, "mean_bond_length_angstrom": 2.651, "formation_energy_ev_per_atom": 0.113, "refractive_index": 4.431, "tauc_gap_ev": 0.736, "bulk_modulus_gpa": 15.125, "shear_modulus_gpa": 6.966, "hse06_gap_between_levels_at_gamma_ev": 0.598, "failures": ["It gave no response to a field. Its Born charges missed their sum rule by over 0.1 e an atom, as a stalled run's can, and it is left out."], "structure_from_the_learned_potential": {"cubic_cell_side_angstrom": 14.454, "positions_angstrom": {"As": [[7.879, 3.526, 3.395], [11.011, 13.235, 9.744], [13.064, 0.79, 7.607], [6.275, 5.387, 12.969], [5.018, 9.102, 3.445], [4.828, 11.669, 6.245], [4.408, 2.643, 3.162], [5.581, 10.837, 12.977], [3.692, 7.152, 8.963], [12.363, 6.573, 0.193], [10.775, 2.22, 12.556], [14.104, 0.296, 11.616], [9.652, 11.217, 10.138], [1.643, 6.165, 6.036], [14.308, 8.127, 0.608], [13.136, 12.04, 9.558], [13.325, 9.973, 13.774], [14.078, 8.545, 3.008], [5.712, 0.812, 2.034], [6.679, 1.972, 13.425], [6.178, 9.723, 5.553], [8.87, 1.354, 6.259], [6.222, 3.923, 0.481], [4.483, 12.128, 3.854], [8.581, 4.241, 1.089], [0.229, 8.211, 6.057], [3.979, 5.075, 12.117], [7.364, 3.598, 11.641], [3.766, 7.324, 6.51], [1.738, 14.042, 1.848], [14.278, 3.893, 13.149], [2.338, 10.745, 13.195], [10.501, 3.206, 6.52], [12.369, 6.806, 3.321], [4.43, 7.762, 0.153], [10.019, 10.16, 7.913], [5.678, 11.897, 10.741], [6.102, 13.994, 4.136], [8.019, 10.909, 4.402], [0.073, 14.082, 9.256]], "Te": [[9.928, 4.821, 4.457], [3.261, 9.73, 9.374], [12.359, 2.823, 0.168], [1.249, 6.113, 9.337], [11.763, 13.564, 12.239], [7.001, 10.045, 2.027], [2.847, 9.649, 1.091], [8.497, 12.644, 13.873], [9.901, 9.053, 4.945], [5.268, 1.64, 5.494], [12.938, 6.246, 12.144], [12.471, 11.038, 7.202], [1.918, 2.259, 14.317], [0.704, 9.033, 12.052], [6.912, 8.632, 8.134], [0.22, 13.818, 6.122], [7.989, 7.3, 10.432], [9.504, 1.777, 9.292], [8.364, 12.202, 7.248], [3.382, 13.169, 11.065], [11.936, 13.977, 0.972], [2.711, 5.804, 14.295], [10.581, 7.401, 9.517], [12.415, 6.878, 5.962], [8.245, 7.084, 6.157], [12.722, 10.743, 3.516], [0.336, 12.13, 14.237], [8.383, 6.855, 1.761], [9.041, 1.288, 14.427], [2.1, 2.611, 6.368], [8.035, 10.053, 12.904], [10.111, 7.914, 14.278], [11.953, 2.379, 3.821], [4.682, 8.577, 11.997], [10.937, 11.39, 1.443], [2.752, 3.217, 9.067], [3.601, 2.423, 12.168], [4.117, 13.694, 0.713], [14.041, 4.788, 2.938], [14.182, 8.383, 8.648], [10.434, 13.669, 6.122], [1.896, 1.878, 3.236], [3.703, 14.305, 8.569], [2.181, 5.955, 3.404], [13.579, 2.758, 10.878], [9.025, 1.169, 3.554], [5.319, 6.466, 3.246], [6.367, 0.644, 8.818], [5.393, 3.955, 8.752], [11.387, 9.482, 11.188], [8.896, 4.312, 8.35], [9.649, 4.631, 12.418], [13.991, 3.226, 7.086], [13.218, 14.317, 3.594], [5.275, 5.173, 6.111], [2.487, 10.569, 6.784], [1.866, 12.181, 3.75], [7.358, 13.86, 11.318]]}}, "structure_relaxed_by_dft": {"cubic_cell_side_angstrom": 14.779, "positions_angstrom": {"As": [[8.25, 3.517, 3.484], [11.316, 13.528, 10.03], [13.236, 0.888, 7.464], [6.438, 5.584, 13.383], [5.381, 8.763, 3.615], [5.135, 11.781, 5.93], [5.116, 2.625, 3.251], [5.582, 11.127, 13.342], [3.858, 7.403, 9.004], [12.562, 6.874, 0.254], [10.847, 2.208, 12.74], [14.339, 0.497, 11.504], [10.016, 11.483, 10.569], [1.569, 6.193, 6.359], [14.359, 8.616, 0.604], [13.445, 12.396, 9.712], [13.484, 10.625, 14.156], [14.216, 8.995, 3.063], [6.191, 0.769, 1.923], [6.812, 2.128, 13.567], [6.458, 9.73, 5.676], [9.206, 1.335, 6.571], [6.461, 3.964, 0.473], [4.925, 12.384, 3.515], [8.86, 4.22, 1.137], [0.237, 8.314, 6.372], [4.089, 5.37, 12.587], [7.493, 3.869, 11.871], [3.805, 7.258, 6.504], [2.109, 14.738, 1.973], [14.093, 3.837, 13.058], [2.268, 11.45, 14.045], [10.763, 3.296, 6.744], [12.695, 7.074, 3.373], [4.414, 8.226, 0.103], [10.235, 10.41, 8.317], [5.654, 12.127, 11.086], [6.662, 14.179, 3.97], [8.323, 10.856, 4.482], [14.707, 14.476, 9.119]], "Te": [[10.202, 4.87, 4.645], [3.313, 10.002, 8.953], [12.431, 2.838, 0.05], [1.438, 6.363, 9.615], [12.248, 13.931, 12.472], [7.235, 9.892, 2.169], [2.83, 9.95, 1.368], [8.535, 12.753, 14.005], [10.125, 9.045, 5.25], [5.547, 1.243, 5.471], [13.515, 6.373, 12.63], [12.675, 11.169, 7.468], [1.449, 2.971, 14.643], [0.698, 10.072, 12.474], [7.234, 8.736, 8.442], [14.723, 14.092, 6.077], [8.323, 7.369, 10.708], [9.45, 1.755, 9.526], [8.553, 12.359, 7.403], [3.371, 13.442, 11.268], [11.837, 14.1, 0.938], [2.782, 6.18, 14.732], [10.937, 7.62, 9.879], [12.791, 6.976, 6.015], [8.51, 7.093, 6.552], [12.544, 10.944, 3.739], [0.152, 12.608, 0.402], [8.753, 6.826, 1.839], [9.062, 1.198, 14.518], [2.153, 2.52, 6.663], [7.966, 10.179, 13.06], [10.266, 8.057, 14.539], [12.226, 2.211, 3.827], [4.217, 9.074, 12.383], [10.89, 11.526, 1.575], [2.591, 2.705, 9.462], [3.448, 2.783, 12.786], [4.298, 14.394, 0.576], [14.451, 5.159, 2.82], [14.489, 8.441, 8.962], [10.732, 13.924, 6.592], [2.512, 2.466, 2.785], [3.855, 14.169, 8.626], [2.007, 6.274, 3.692], [13.373, 2.808, 10.738], [9.588, 1.168, 3.711], [6.039, 6.156, 3.478], [6.322, 0.543, 8.982], [5.217, 3.301, 9.619], [11.747, 9.683, 11.591], [9.188, 4.368, 8.57], [9.848, 4.655, 12.694], [14.366, 3.329, 6.93], [13.406, 14.493, 3.422], [5.321, 5.16, 6.046], [2.746, 10.687, 6.32], [2.686, 13.502, 4.225], [7.445, 14.002, 11.624]]}}, "run_times": ["melt and quench on a learned NEP in LAMMPS, and an anneal on PET-MAD-S 1.6, 6 runs (98 to 102 atoms): 855 to 1,251 s each on 4 vCPUs (AMD EPYC, Intel Xeon).", "r²SCAN+rVV10 relaxation in VASP, 6 runs (98 to 102 atoms): 991 to 1,653 s each on 16 vCPUs (AMD EPYC, Intel Xeon).", "r²SCAN response to a field in VASP, with no result, 3 runs: 79 to 4,551 s each on 16 vCPUs (AMD EPYC, Intel Xeon).", "r²SCAN+rVV10 elastic constants in VASP, 6 runs (98 to 102 atoms): 1,029 to 1,365 s each on 16 vCPUs (AMD EPYC, Intel Xeon).", "HSE06 levels in VASP, 4 runs (98 to 102 atoms): 113 to 462 s each on 16 vCPUs (AMD EPYC).", "r²SCAN optical spectrum in VASP, 4 runs (98 to 102 atoms): 667 to 1,013 s each on 16 vCPUs (AMD EPYC).", "r²SCAN response to a field in VASP (98 atoms): 7,473 s on 16 vCPUs (AMD EPYC)."]}